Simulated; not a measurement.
{"subject": "Segregation of Re to the coincidence interface of Mo(110) with TiN(001)", "series": ["Guests at the coincidence interface of Mo(110) with TiN(001), in which the guest changes", "Re at the interfaces of Mo (bcc), in which the other material or the faces that meet changes"], "method": "Plane-wave PAW r²SCAN, at a cutoff of 510 eV, with no spin–orbit coupling, zero-point energy or entropy. The periodic cell has 150 sites and one guest for every 0.84 nm² of the interface, 8.2 Å from its images. Its size is fixed, and its second interface, whose atoms are held, is 13.4 Å away across the Mo. The learned potential PET-MAD proposed forms at the interface from 26 starts. r²SCAN relaxed 7 of those forms, mostly the likeliest to be lowest. The perfect crystal, in a cell of 128 sites, was searched likewise. The starts had the guest both on sites and in holes, and an atom that it replaces goes to the perfect crystal. A guest beside a vacancy wasn't tried, and a large one may lie lower there. Nor was it tried on the sites of the TiN or inside that, where it may lie lower. Relaxations ran to 0.015 eV/Å, looser than the program's default, on 5 k-points with a Gaussian smearing of 0.25 eV. Each energy is a single point on 30 k-points, at a smearing of 0.15 eV, with a search for lower electronic states, extrapolated to no smearing. In those the program solves a few k-points and interpolates to the rest, which isn't its default, and the search's trials take a coarser mesh. The other cells' meshes are about as dense. The other methods are such single points on r²SCAN's lowest structures, scaled to their own volume of Mo: PBEsol (480 eV, lengths × 0.9932) and RPBE (480 eV, lengths × 1.008). Neighbours are an element's atoms up to 1.25 times as far as its nearest. A segregation energy is a form's energy less that of the guest's lowest form in the perfect crystal, so a negative one means that the interface binds it. Whether the guest would dissolve or precipitate isn't tested.", "known_errors": "In our tests on 6 cases at interfaces, twice the area moved the lowest segregation energy by 0.04 eV on average (8% of the mean size, and at most 0.11 eV), and the change in the work of separation by 0.07 eV on average (8% of the mean size, and at most 0.18 eV). Harder searches on other potentials found a form over 0.05 eV lower, in the bulk or at the interface, in none of 20 random cases, and on the faces in 4 of 20. None of those tests had a compound wire or SiO2. ", "lab_check": "Too few measurements could be compared to pass or fail our segregation energies at interfaces. Against the only one, a loosely measured enthalpy at Al's interface with Al₂O₃, r²SCAN bound the guest too weakly, by 57% of the measured size.", "clean_interface": {"method": "r²SCAN", "surface_cells_of_wire_and_partner": [12, 10], "angle_between_their_shortest_lattice_vectors_deg": 26.2, "wire_strain_percent": 0, "partner_principal_strains_percent": [-1.9, -4.1], "wire_thickness_A": 13.4, "partner_thickness_A": 8.8, "wire_atoms_in_a_full_layer": 12, "wire_atoms_added_at_the_interface": -2, "wires_outer_layers": [{"atoms": 10, "spacing_from_the_partners_first_layer_A": 2.15}], "pairs_across_the_interface": {"Mo-N": {"shortest_A": 2.19, "within_2.7_A": {"pairs_per_nm2": 11.9, "mean_A": 2.21}}, "Mo-Ti": {"shortest_A": 2.7, "within_3.77_A": {"pairs_per_nm2": 47.5, "mean_A": 2.96}}}, "work_of_parting_one_layer_within_the_wire_J_m2": 5.0, "found_by": "learned potentials' searches over translations and the number of the wire's atoms, with the lowest forms relaxed in r²SCAN. The orientation and termination were chosen, and the interface was kept sharp."}, "in_the_perfect_crystal": [{"form": "in place of Mo", "r²SCAN": {"site_without_the_guest": {"neighbours": "14 Mo at a mean 2.91 Å", "Voronoi_volume_A3": 15.6}, "guest_to_neighbours_A": {"Mo": [2.72, 2.72, 2.72, 2.73, 2.73, 2.73, 2.73, 2.73, 3.14, 3.14, 3.14, 3.14, 3.14, 3.14]}, "guest_Voronoi_volume_A3": 15.6, "largest_move_of_the_host_A": 0.01, "guest_Bader_charge_e": -0.83}}], "at_the_interface": [{"form": "in place of Mo, 3.3 Å from the plane", "such_places_per_nm2": 2.37, "r²SCAN": {"site_without_the_guest": {"neighbours": "13 Mo at a mean 2.89 Å", "Voronoi_volume_A3": 15.9}, "guest_to_neighbours_A": {"Mo": [2.57, 2.63, 2.66, 2.71, 2.72, 2.73, 2.78, 2.99, 3.08, 3.12, 3.13, 3.14, 3.14]}, "guest_Voronoi_volume_A3": 15.7, "largest_move_of_the_host_A": 0.06, "guest_Bader_charge_e": -0.8, "segregation_energy_eV": -0.25}}, {"form": "in place of Mo, 3.3 Å from the plane", "such_places_per_nm2": 2.37, "r²SCAN": {"site_without_the_guest": {"neighbours": "13 Mo at a mean 2.89 Å", "Voronoi_volume_A3": 15.9}, "guest_to_neighbours_A": {"Mo": [2.64, 2.69, 2.69, 2.71, 2.73, 2.74, 2.74, 2.75, 3.11, 3.13, 3.14, 3.15, 3.25]}, "guest_Voronoi_volume_A3": 15.7, "largest_move_of_the_host_A": 0.03, "guest_Bader_charge_e": -0.82, "segregation_energy_eV": -0.24}}, {"form": "in place of Mo, 3.3 Å from the plane", "such_places_per_nm2": 2.37, "r²SCAN": {"site_without_the_guest": {"neighbours": "12 Mo at a mean 2.85 Å", "Voronoi_volume_A3": 15.7}, "guest_to_neighbours_A": {"Mo": [2.56, 2.67, 2.69, 2.71, 2.73, 2.73, 2.74, 2.76, 3.11, 3.12, 3.13, 3.15]}, "guest_Voronoi_volume_A3": 15.5, "largest_move_of_the_host_A": 0.03, "guest_Bader_charge_e": -0.84, "segregation_energy_eV": -0.23}}, {"form": "in place of Mo, 3.2 Å from the plane", "such_places_per_nm2": 2.37, "r²SCAN": {"site_without_the_guest": {"neighbours": "12 Mo at a mean 2.88 Å", "Voronoi_volume_A3": 16.6}, "guest_to_neighbours_A": {"Mo": [2.63, 2.68, 2.68, 2.71, 2.73, 2.74, 2.74, 2.76, 3.13, 3.13, 3.13, 3.25]}, "guest_Voronoi_volume_A3": 16.1, "largest_move_of_the_host_A": 0.09, "guest_Bader_charge_e": -0.71, "segregation_energy_eV": -0.21}}, {"form": "in place of Mo, 3.3 Å from the plane (the tightest site)", "such_places_per_nm2": 2.37, "r²SCAN": {"site_without_the_guest": {"neighbours": "12 Mo at a mean 2.86 Å", "Voronoi_volume_A3": 15.7}, "guest_to_neighbours_A": {"Mo": [2.52, 2.62, 2.7, 2.71, 2.73, 2.75, 2.77, 2.84, 3.11, 3.12, 3.12, 3.13]}, "guest_Voronoi_volume_A3": 15.6, "largest_move_of_the_host_A": 0.05, "guest_Bader_charge_e": -0.84, "segregation_energy_eV": -0.2}}, {"form": "in place of Mo, 3.3 Å from the plane", "such_places_per_nm2": 2.37, "r²SCAN": {"site_without_the_guest": {"neighbours": "14 Mo at a mean 2.93 Å", "Voronoi_volume_A3": 16.1}, "guest_to_neighbours_A": {"Mo": [2.7, 2.71, 2.72, 2.72, 2.75, 2.77, 2.78, 2.91, 2.98, 3.09, 3.14, 3.14, 3.15, 3.28]}, "guest_Voronoi_volume_A3": 16.0, "largest_move_of_the_host_A": 0.05, "guest_Bader_charge_e": -0.78, "segregation_energy_eV": -0.2}}, {"form": "in place of Mo, 1.1 Å from the plane (the roomiest site)", "such_places_per_nm2": 2.37, "r²SCAN": {"site_without_the_guest": {"neighbours": "1 N at a mean 2.22 Å, 7 Mo at a mean 2.92 Å and 4 Ti at a mean 2.97 Å", "Voronoi_volume_A3": 17.2}, "guest_to_neighbours_A": {"N": [2.19], "Mo": [2.66, 2.77, 2.77, 2.88, 3.01, 3.02, 3.25], "Ti": [2.75, 2.86, 3.07, 3.07]}, "guest_Voronoi_volume_A3": 16.8, "largest_move_of_the_host_A": 0.04, "guest_Bader_charge_e": -0.64, "segregation_energy_eV": 0.14}}], "lowest_form": {"segregation_energy_eV": {"r²SCAN": -0.25, "PBEsol": -0.24, "RPBE": -0.25}, "agreement": "The methods agree on the sign. In r²SCAN, PBEsol and RPBE the interface binds the guest. They span 0.01 eV, or 4% of the largest."}, "structure": {"about": "The lowest form at the interface, relaxed in r²SCAN, in Å, from the guest outwards. The interface is normal to z.", "cell": [[8.186, 0.0, 0.0], [1.819, 10.29, 0.0], [0.0, 0.0, 22.202]], "atoms": "Re 0.00 0.00 0.00; Mo 1.14 -0.17 2.30; Mo -2.63 0.04 0.05; Mo -0.83 -1.28 -2.18; Mo 0.99 1.29 -2.17; Mo 0.98 -2.53 0.07; Mo -0.84 2.60 0.05; Mo 2.78 -0.02 0.07; Mo -1.42 1.39 2.23; Mo -1.75 1.30 -2.18; Mo 1.84 2.51 0.09; Mo -1.76 -2.59 0.04; Mo 1.89 -1.28 -2.15; Mo -0.88 -1.93 2.32; Mo -3.49 -0.65 2.32; Mo 2.62 -2.40 2.31; Mo 3.17 1.83 2.26; Mo 0.50 3.73 2.20; Mo -3.57 -1.28 -2.18; Mo 0.08 0.00 -4.40; Mo 0.08 -3.85 -2.16; Mo -3.59 2.57 0.04; Mo 0.08 3.87 -2.17; Mo 3.70 1.28 -2.15; N 0.87 -0.23 4.48; Ti -1.20 -0.25 4.43; Ti 0.81 1.81 4.35; N -1.25 1.79 4.42; Mo 0.63 -4.40 2.27; Ti 0.89 -2.30 4.44; Mo -4.40 -2.55 0.02; Mo -2.65 0.01 -4.39; Mo -0.82 2.58 -4.38; Mo -2.65 -3.86 -2.18; Mo -2.66 3.86 -2.16; N -1.14 -2.30 4.50; Mo 0.99 -2.57 -4.40; Mo -0.81 -5.13 0.03; Mo 2.79 0.01 -4.40; Mo 2.79 -3.85 -2.17; Mo 2.80 3.86 -2.18; Ti 2.91 -0.26 4.45; Mo -1.75 -2.57 -4.40; Mo -2.92 -3.99 2.23; Mo -1.74 5.14 0.04; Mo 1.90 2.58 -4.41; Mo 1.93 -5.10 0.10; Mo -3.06 4.01 2.20; N -3.25 -0.27 4.50; N 2.87 1.82 4.43; Ti -3.28 1.78 4.35; N 2.94 -2.34 4.49; N 0.75 3.86 4.40; Ti -3.19 -2.32 4.42; Ti -1.28 3.86 4.33; Mo -3.58 2.58 -4.40; Ti -1.10 -4.35 4.36; N 0.93 -4.39 4.44; Ti 2.81 3.86 4.28; Ti 0.86 -0.24 6.58; N -1.19 -0.25 6.59; N -3.32 3.86 4.40; Mo -0.80 -1.29 -6.61; Mo -4.48 -2.56 -4.40; N 0.81 1.81 6.51; Mo 1.00 5.14 -4.40; Mo 1.01 1.29 -6.66; Ti 2.99 -4.38 4.36; Ti -1.24 1.80 6.53; Mo -1.75 1.32 -6.59; N -3.14 -4.36 4.42; Mo 1.89 -5.14 -4.40; N 0.90 -2.31 6.59; Mo 1.90 -1.28 -6.66; Ti -1.14 -2.31 6.59; N 2.90 -0.25 6.59; Ti -3.25 -0.26 6.59; Ti 2.86 1.82 6.53; N -3.28 1.80 6.54; Ti 2.94 -2.33 6.58; Ti 0.75 3.86 6.51; Mo -3.60 -1.27 -6.61; Mo -3.58 -5.14 -4.38; Mo 0.08 3.90 -6.60; Mo 0.07 -3.83 -6.65; N -3.20 -2.31 6.59; N -1.29 3.86 6.51; Mo 3.72 1.26 -6.65; Ti 0.94 -4.39 6.53; N -1.11 -4.37 6.55; N 2.81 3.86 6.48; Mo -2.66 3.82 -6.60; Mo -2.65 -3.88 -6.59; Mo 2.78 -3.85 -6.66; Mo 2.81 3.86 -6.69; Ti -3.33 3.87 6.51; N 2.99 -4.38 6.51; Ti -3.14 -4.37 6.53; Mo 0.00 0.01 -8.76; N 0.85 -0.25 8.73; Ti -1.20 -0.24 8.74; Ti 0.79 1.82 8.69; N -1.24 1.81 8.72; Mo -2.59 0.02 -8.69; Ti 0.89 -2.32 8.77; N -1.15 -2.31 8.76; Mo -0.78 2.65 -8.74; Ti 2.90 -0.25 8.76; Mo -1.81 -2.58 -8.69; N 2.85 1.81 8.68; Mo 1.87 2.58 -8.78; N -3.24 -0.25 8.76; Mo 0.98 -2.51 -9.05; Mo 2.81 -0.06 -9.05; N 2.95 -2.31 8.73; Ti -3.28 1.81 8.74; N 0.76 3.86 8.68; Ti -3.19 -2.32 8.74; Ti -1.29 3.86 8.72; N 0.94 -4.37 8.68; Ti -1.12 -4.38 8.74; Ti 2.81 3.86 8.67; Mo -3.59 2.46 -8.95; N -3.33 3.86 8.68; Mo -4.40 -2.58 -8.76; Ti 3.00 -4.38 8.69; N -3.15 -4.38 8.72; Mo -1.79 5.08 -8.74; Mo -0.81 -5.03 -8.95; Mo 3.74 5.14 -8.78; Ti 0.87 -0.23 10.86; N 0.81 1.81 10.75; N -1.19 -0.25 10.95; Ti -1.28 1.76 10.96; Ti -1.11 -2.28 10.92; N 0.90 -2.34 10.94; N 2.88 -0.22 10.94; Ti 2.86 1.86 10.82; Ti -3.28 -0.28 10.92; Ti 2.92 -2.33 10.86; Ti 0.72 3.80 10.86; N -3.31 1.86 10.91; N -1.29 3.86 10.87; N -3.20 -2.32 10.95; N 2.81 3.86 10.69; Ti 0.93 -4.42 10.82; N -1.08 -4.42 10.91; N 2.98 -4.37 10.75; Ti -3.30 3.92 10.86; Ti -3.12 -4.32 10.96"}, "run_times": ["relaxations with the learned potential PET-MAD, which propose the guest's sites, 2 runs (128 to 150 atoms): 66 to 200 s each on 16 vCPUs (AMD EPYC).", "r²SCAN relaxation, 13 runs (128 to 150 atoms): 151 to 1,462 s each on 8 vCPUs (AMD EPYC, Intel Xeon).", "r²SCAN single point, with a search for lower electronic states, in the DFT code, 2 runs (128 atoms): 35 to 36 s each on one H200.", "PBEsol stresses of the perfect crystal, for its lattice, in the DFT code (1 atoms): 5 s on 16 vCPUs (AMD EPYC).", "PBEsol single point, with a search for lower electronic states, in the DFT code, 2 runs (128 to 150 atoms): 24 to 33 s each on one H200.", "PBEsol single point, with a search for lower electronic states, in the DFT code (128 atoms): 269 s on 16 vCPUs (AMD EPYC).", "RPBE stresses of the perfect crystal, for its lattice, in the DFT code (1 atoms): 4 s on 16 vCPUs (AMD EPYC).", "RPBE single point, with a search for lower electronic states, in the DFT code, 2 runs (128 to 150 atoms): 18 to 24 s each on one H200.", "RPBE single point, with a search for lower electronic states, in the DFT code (128 atoms): 164 s on 16 vCPUs (AMD EPYC).", "r²SCAN single point, with a search for lower electronic states, in the DFT code, 8 runs (150 atoms): 787 to 2,173 s each on 16 vCPUs (AMD EPYC, Intel Xeon).", "PBEsol single point, with a search for lower electronic states, in the DFT code (150 atoms): 26 s on one H100.", "RPBE single point, with a search for lower electronic states, in the DFT code (150 atoms): 26 s on one H100."]}